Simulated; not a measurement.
{"guest": "As", "face": "ScSi(010)", "about": "As in place of Si, from the face inwards. That bears on whether it gathers at the face of a growing film of ScSi, or is buried in it. The face was cut from the crystal with a = 3.98, b = 9.87, c = 3.66 Å, with Sc outermost.", "method": "Plane-wave PAW DFT in VASP 6.6.1, with its usual datasets at 450 eV. rev-vdW-DF2 made the structures, from the proposals of the learned potential PET-MAD. RPBE, BEEF-vdW and r²SCAN+rVV10 are single points on those, with all lengths scaled to each one's own lattice. The face is an ideal one, in a small cell with no other defect, and energies are electronic unless they say otherwise. The slab is Sc24Si24, 12.5 Å thick with its lowest 16 atoms held, in a cell of 0.58 nm² by 26.1 Å. Its k-mesh is 3×3 for structures and 4×4 shifted for energies, which are extrapolated from a Gaussian smearing of 0.2 eV, and have a dipole correction. The slab's runs have no spin, and each state was tested for a magnet from one start in rev-vdW-DF2. Against rev-vdW-DF2's, lengths are +1.2% in RPBE, +0.1% in BEEF-vdW, +0.2% in r²SCAN+rVV10. The guest is counted from AsH3 less 3/2 H2, in the gas, and the atom that it replaces from solid Si, which needn't be in equilibrium with this compound.", "search": "One Si atom was replaced in each of 3 of its planes. At each site, PET-MAD relaxed 32 starts up to 1.5 Å off the site, and DFT the lowest one or two that stayed within 2.4 Å of it and left the other atoms on theirs. Any structure in which whole planes of the film had slid was set aside, even if lower, since these values are for the unfaulted film. The guest may be lower between the atoms, on top of the face, or where a neighbour has filled the site, none of which is sought here, and nor is any barrier.", "known_errors": ["Our check against measurements, mostly quoted ones, had only lone atoms in pure metals, with no halogen and only two on a lattice site. It added the interstitials' zero-point energies. For the deepest H's energy against the enthalpy of solution in the bulk, in 14 cases (H), rev-vdW-DF2 was off by a mean 0.11 eV (24% of their mean size), and by 21% in the changes between them, which met our mark. The first figure is 42% in RPBE, 52% in BEEF-vdW and 23% in r²SCAN+rVV10. For the face's state against the deepest, beside the enthalpy of segregation, in 15 cases (C, S, Si and H), rev-vdW-DF2 was off by a mean 0.29 eV (23% of their mean size), and by 56% in the changes between them, which missed our mark. The first figure is 25% in RPBE, 25% in BEEF-vdW and 30% in r²SCAN+rVV10. Those on a lattice site were off by 0.70 eV (50%) and 0.75 eV (79%), against measurements that we had marked beforehand as weak.", "In random samples, the differences between a case's states and tops moved by a mean 0.01 eV (1% of their mean size) and at most 0.10 eV, in 174 cases, with two more k-points each way in rev-vdW-DF2. Lone atoms' formation energies then moved by a mean 0.01 eV (1% of their mean size) and at most 0.14 eV, in 171 cases. The Bader charges' grid wasn't tested.", "Our DFT code, a second code with its own datasets, differed on the energies between states and tops by a mean 0.02 eV (1% of their mean size) and at most 0.14 eV, in 122 cases, and in r²SCAN+rVV10 by a mean 0.02 eV (1% of their mean size) and at most 0.15 eV, in 122 cases. It didn't repeat the formation energies.", "On lattice sites, a larger slab moved those differences in rev-vdW-DF2 by a mean 0.11 eV (13% of their mean size) and at most 0.53 eV, in 18 cases, and the formation energies by a mean 0.09 eV (5% of their mean size) and at most 0.59 eV, in 20 cases.", "Between the atoms, a larger slab moved those differences in rev-vdW-DF2 by a mean 0.08 eV (4% of their mean size) and at most 0.37 eV, in 9 cases, and the formation energies by a mean 0.05 eV (4% of their mean size) and at most 0.20 eV, in 9 cases.", "With three times the starts, on the same potential, 1 of 119 states and 1 of 15 tops were new or over 0.05 eV lower."], "sites": [{"site_under_the_outermost_atoms_Å": 0.4, "the_guest_lies": "in the site", "formation_energy_eV": {"rev-vdW-DF2": -1.28, "RPBE": -0.77, "BEEF-vdW": -1.1, "r²SCAN+rVV10": -1.18, "range": "0.51 eV, 47% of their mean size", "signs": "agree"}, "energy_over_that_at_5.4_Å_eV": {"rev-vdW-DF2": -0.14, "RPBE": -0.21, "BEEF-vdW": -0.19, "r²SCAN+rVV10": -0.14, "range": "0.07 eV, 41% of their mean size", "signs": "agree"}, "in_rev-vdW-DF2": {"move_off_the_site_Å": 0.56, "height_over_the_clean_face's_outermost_atoms_Å": 0.16, "nearest_neighbours_Å": {"Sc": [2.7, 2.7, 2.7, 2.7], "Si": [2.95, 2.95]}, "bader_charge_e": -1.35, "largest_move_of_a_film_atom_Å": 0.07, "it_and_its_neighbours_Å": "As 0.00 0.00 0.16; Sc -1.97 1.84 0.00; Sc 1.97 1.84 0.00; Sc -1.97 -1.84 0.00; Sc 1.97 -1.84 0.00; Si 0.00 1.88 -2.11; Si 0.00 -1.88 -2.11"}}, {"site_under_the_outermost_atoms_Å": 2.1, "the_guest_lies": "in the site", "formation_energy_eV": {"rev-vdW-DF2": -1.14, "RPBE": -0.57, "BEEF-vdW": -0.9, "r²SCAN+rVV10": -1.04, "range": "0.57 eV, 62% of their mean size", "signs": "agree"}, "energy_over_that_at_5.4_Å_eV": {"rev-vdW-DF2": -0.01, "RPBE": -0.02, "BEEF-vdW": 0.0, "r²SCAN+rVV10": 0.0, "range": "0.02 eV, of values near zero", "signs": "too near zero to tell"}, "in_rev-vdW-DF2": {"move_off_the_site_Å": 0.14, "height_over_the_clean_face's_outermost_atoms_Å": -2.22, "nearest_neighbours_Å": {"Sc": [2.67, 2.73, 2.73, 2.73, 2.73, 2.94, 2.94], "Si": [2.71, 2.72]}, "bader_charge_e": -1.48, "largest_move_of_a_film_atom_Å": 0.15, "it_and_its_neighbours_Å": "As 0.00 0.00 -2.22; Sc 0.00 0.00 -4.88; Si 0.00 -1.88 -0.26; Si 0.00 1.88 -0.26; Sc -1.98 1.84 -2.62; Sc 1.98 -1.84 -2.62; Sc 1.98 1.84 -2.62; Sc -1.98 -1.84 -2.62; Sc 1.96 0.00 -0.03; Sc -1.96 0.00 -0.03"}}, {"site_under_the_outermost_atoms_Å": 5.4, "the_guest_lies": "in the site", "formation_energy_eV": {"rev-vdW-DF2": -1.14, "RPBE": -0.56, "BEEF-vdW": -0.91, "r²SCAN+rVV10": -1.04, "range": "0.58 eV, 64% of their mean size", "signs": "agree"}, "in_rev-vdW-DF2": {"move_off_the_site_Å": 0.11, "height_over_the_clean_face's_outermost_atoms_Å": -5.28, "nearest_neighbours_Å": {"Si": [2.58, 2.58], "Sc": [2.71, 2.75, 2.75, 2.75, 2.75, 3.01, 3.02]}, "bader_charge_e": -1.48, "largest_move_of_a_film_atom_Å": 0.07, "it_and_its_neighbours_Å": "As 0.00 0.00 -5.28; Si 0.00 -1.88 -7.05; Si 0.00 1.88 -7.05; Sc 0.00 0.00 -2.57; Sc 1.99 -1.84 -4.81; Sc -1.99 -1.84 -4.81; Sc 1.99 1.84 -4.81; Sc -1.99 1.84 -4.81; Sc -1.97 0.00 -7.56; Sc 1.98 0.00 -7.56"}}], "run_times": ["rev-vdW-DF2 single points on a crystal at several volumes in VASP, 2 runs (2 to 4 atoms): 395 to 665 s each on 16 vCPUs (AMD EPYC).", "RPBE single points on a crystal at several volumes in VASP, 2 runs (2 to 4 atoms): 23 to 237 s each on 16 vCPUs (AMD EPYC).", "BEEF-vdW single points on a crystal at several volumes in VASP, 2 runs (2 to 4 atoms): 395 to 801 s each on 16 vCPUs (AMD EPYC, Intel Xeon).", "r²SCAN+rVV10 single points on a crystal at several volumes in VASP, 2 runs (2 to 4 atoms): 367 to 716 s each on 16 vCPUs (AMD EPYC, Intel Xeon).", "a search with the learned potential PET-MAD, 4 runs (48 atoms): 33 to 40 s each on 16 vCPUs (AMD EPYC, Intel Xeon).", "rev-vdW-DF2 relaxation of a slab in VASP, with the learned potential PET-MAD choosing the steps, 5 runs (48 atoms): 479 to 791 s each on 16 vCPUs (AMD EPYC, Intel Xeon).", "rev-vdW-DF2 single point on a slab in VASP, with Bader's charges by critic2, 4 runs (48 atoms): 404 to 654 s each on 16 vCPUs (AMD EPYC, Intel Xeon).", "RPBE, BEEF-vdW and r²SCAN+rVV10 single points on a slab in VASP, 4 runs (48 atoms): 854 to 1,815 s each on 16 vCPUs (AMD EPYC, Intel Xeon).", "rev-vdW-DF2 test for spin in VASP, 4 runs (48 atoms): 848 to 6,187 s each on 16 vCPUs (AMD EPYC, Intel Xeon).", "rev-vdW-DF2 relaxation of a molecule, and its single points in four functionals, in VASP, 2 runs (2 to 4 atoms): 132 to 254 s each on 16 vCPUs (AMD EPYC)."]}